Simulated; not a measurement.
{"material": "amorphous Cu₇₅Y₂₅", "nominal_atomic_percent": {"Cu": 75.0, "Y": 25.0}, "how_its_cells_were_made": "The learned potential PET-MAD-S 1.6 cooled 6 melts of about 100 atoms (starting temperature 1600 to 1700 K) at 12 to 13 K/ps, with its pressure corrected to DFT's, to 45% of their starting temperature, and then to 300 K in a few ps. VASP, in r²SCAN at one k-point, without spin, then relaxed each glass's atoms and volume at 0 K. So fast a quench leaves more disorder than a real glass has, and the composition may really crystallise or unmix.", "cell": "Number 2 of 6. One cell's values scatter about the glass's.", "atoms_in_the_cell": {"Cu": 75, "Y": 25}, "structure": {"method": "A learned potential's quench, relaxed in r²SCAN by VASP.", "cubic_cell_side_angstrom": 11.71, "positions_angstrom": {"Cu": [[2.61, 2.0, 3.35], [7.79, 0.01, 2.18], [7.4, 4.02, 2.34], [3.74, 1.24, 6.96], [9.53, 7.88, 1.67], [4.52, 8.65, 8.86], [6.46, 3.45, 4.66], [11.58, 9.36, 1.86], [11.5, 9.12, 8.04], [4.69, 8.24, 1.77], [11.47, 0.31, 4.34], [10.08, 8.64, 6.13], [1.91, 0.59, 11.01], [10.49, 3.85, 10.95], [7.02, 0.16, 4.57], [2.34, 8.94, 1.98], [3.56, 4.11, 0.2], [9.44, 3.1, 6.56], [2.73, 11.67, 4.7], [0.95, 9.82, 4.42], [3.22, 5.73, 4.84], [4.76, 1.56, 4.71], [5.94, 0.74, 0.41], [8.41, 8.06, 10.71], [6.44, 9.35, 4.18], [3.01, 6.38, 2.37], [5.89, 7.62, 11.05], [6.81, 0.44, 9.72], [7.52, 7.42, 5.95], [1.97, 8.69, 9.28], [8.66, 4.27, 8.76], [11.04, 1.06, 7.62], [11.22, 10.75, 6.33], [0.41, 6.78, 8.34], [11.26, 1.47, 9.99], [9.43, 5.64, 2.66], [3.63, 1.69, 0.95], [11.53, 1.98, 0.57], [9.18, 8.23, 8.41], [1.02, 5.31, 6.13], [0.95, 7.24, 1.02], [8.43, 4.84, 4.63], [1.0, 7.98, 6.23], [1.62, 4.27, 3.95], [5.9, 3.23, 0.48], [9.55, 10.25, 0.82], [5.14, 11.14, 8.18], [9.23, 0.53, 6.15], [4.92, 10.92, 5.71], [9.15, 7.41, 4.21], [2.76, 4.68, 9.7], [5.17, 4.24, 8.08], [9.01, 1.89, 8.8], [7.27, 4.59, 6.7], [10.0, 3.62, 1.67], [11.36, 11.34, 11.59], [0.67, 5.73, 10.54], [6.76, 9.58, 9.6], [6.88, 3.04, 9.81], [6.32, 1.87, 2.64], [1.6, 9.81, 11.54], [4.27, 3.7, 5.87], [10.35, 0.48, 2.07], [10.62, 5.97, 0.55], [5.42, 5.97, 5.96], [1.5, 2.92, 10.69], [2.74, 3.46, 7.67], [1.69, 1.33, 8.55], [5.29, 8.45, 6.54], [0.08, 2.37, 3.04], [5.28, 5.8, 1.0], [10.91, 4.3, 4.48], [0.7, 10.93, 9.4], [9.95, 6.06, 9.7], [5.26, 5.0, 10.36]], "Y": [[2.46, 10.4, 7.2], [3.23, 7.07, 11.23], [1.46, 11.65, 2.07], [7.93, 5.36, 11.7], [8.63, 1.69, 0.04], [6.66, 1.82, 7.05], [4.79, 11.19, 2.74], [7.49, 10.08, 6.8], [3.55, 8.46, 4.42], [3.14, 6.48, 7.6], [0.25, 7.03, 3.72], [4.38, 3.94, 2.91], [9.46, 10.12, 3.83], [7.08, 9.35, 1.06], [4.2, 2.09, 9.83], [4.23, 10.49, 10.93], [1.14, 2.23, 5.74], [11.66, 3.84, 8.48], [1.07, 4.36, 1.3], [6.56, 6.63, 3.39], [9.89, 5.99, 6.69], [6.78, 6.68, 8.62], [11.15, 8.36, 10.74], [9.48, 10.91, 9.36], [9.0, 2.14, 3.87]]}}, "density": {"method": "The volume that VASP's r²SCAN gave after the learned potential's quench.", "known_error": "Against 31 measured amorphous metals it was 3% high on average, and its root-mean-square error in a change was 9%.", "g_per_cm3": 7.23}, "resistivity": {"method": "Calculated by the Kubo–Greenwood formula, in r²SCAN without spin, by our plane-wave PAW DFT code, at 500 eV on a shifted 3×3×3 mesh. The formula's delta function is broadened to a half-width of 0.1 eV at 1/e of its height. The conductivity is averaged over the axes. The structure is VASP's relaxed one, with no thermal motion, so the temperature enters only by the Fermi function. Spin–orbit coupling, localisation beyond the cell, and a real sample's impurities, voids and surfaces are left out.", "known_error": "It narrowly missed our bar on 93 measured amorphous metals with under 40% of Mn, Fe and Co. It was about 10% low on average, and the root-mean-square error of the logarithm was 26% (32% among films), against 53% for one constant. By a split made afterwards, the 71 that are based on transition metals give 21% against 28%, with 83% of clearly different pairs in the right order, where our bar is 85%. All ten that measure over 300 µΩ cm came out at 0.4 to 0.7 of that. Only one of the 93 held nitrogen, and none was a boride or phosphide of an early transition metal.", "at_300_k_microohm_cm": 129.0, "at_other_broadenings_microohm_cm": {"0.05 eV": 136.0, "0.2 eV": 126.0, "0.4 eV": 128.0}, "notes_on_the_results": {"cautions": ["Among the checked alloys that were calculated at 100 to 200 µΩ cm, one constant did as well as this method (22%), so a small difference from another such alloy may not be real."]}}, "density_of_states": {"method": "Our sums over the same levels, in r²SCAN without spin, by our plane-wave PAW DFT code, each broadened by exp(−x²/s²) with s = 0.15 eV, and counting both spins.", "known_error": "It wasn't checked against measurements. A measured Sommerfeld coefficient is larger than the bare one, by the electrons' coupling to vibrations and spins.", "at_the_fermi_level_per_ev_and_atom": 0.48}, "run_times": ["r²SCAN ground state and Kubo–Greenwood sums in our DFT code (100 atoms): 332 s on 16 vCPUs (AMD EPYC)."]}